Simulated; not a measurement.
{"formula": "Ba2TaO3N", "space_group": "Cmcm", "property": "spin–orbit splittings at the band edges", "method": {"name": "r²SCAN with spin–orbit coupling", "program": "dft", "known_error": "In our tests on 11 semiconductors with no atom heavier than tellurium, r²SCAN's split-off energies were typically 5% under the measured ones (in Carrier and Wei, arXiv:cond-mat/0403409), while its gaps are usually too narrow, and its spin splittings have had only one test against measurement (Sakano et al., arXiv:1205.3005)."}, "notes": ["The bands, and so the gap, were made self-consistent with spin–orbit coupling, with no atom moved.", "The crystal has an inversion, which with time reversal keeps every level twofold, so no band's spins are split.", "The remaining notes are on the crystal's structure and ground state.", "The gap in r²SCAN is typically 20 to 30% too narrow, by our tests."], "structure": {"cell": {"a": 13.396, "b": 5.854, "c": 5.817}, "sites": [["Ba", "8g", 0.1454, 0.2383, 0.25], ["Ta", "4c", 0, 0.7306, 0.25], ["O", "4a", 0, 0, 0], ["O", "8g", 0.1504, 0.7615, 0.25], ["N", "4b", 0, 0.5, 0]], "relaxed_in": "r²SCAN", "starting_structure": "a calculated one from the Open Quantum Materials Database"}, "values": {"r²SCAN_gap_without_the_coupling_eV": 1.39, "r²SCAN_gap_with_the_coupling_eV": 1.37, "valence_top_at": "Γ", "conduction_bottom_at": "Γ", "valence_spin_splitting_meV": 0, "valence_spin_splitting_coefficient_α_eV_Å": 0, "conduction_spin_splitting_meV": 0, "conduction_spin_splitting_coefficient_α_eV_Å": 0}, "ground_state": {"method": "r²SCAN", "program": "dft", "energy_above_hull_meV_per_atom": 0, "magnetic_order": "none"}, "notes_on_the_results": {"notes": ["Without the coupling, neither edge is a threefold level that lies clear of the other bands, so no split-off energy is given."]}, "run_times": {"this_property": ["r²SCAN+SOC single point with band energies (14 atoms, 36 k-points, with a search for the band edges over many further k-points): 12 s on 16 vCPUs (AMD EPYC)."]}}